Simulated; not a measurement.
{"formula": "ZrMn6Fe6", "space_group": "Cm", "property": "plasma frequency and Fermi velocity", "method": {"name": "r²SCAN", "program": "The DFT code and BoltzTraP2 26.3.1", "known_error": "In our tests on 28 metals, its plasma frequencies missed the measured ones by 13% in the median and were mostly too high, most of all in the magnets Fe and FeSn, at 1.7 and 2.6 times the measured."}, "notes": ["BoltzTraP2 interpolated the bands from 2461 irreducible k-points. The sums over the Fermi surface are at 300 K, without spin–orbit coupling. The plasma frequency is Drude's, unscreened. All electrons are taken to have one mean free path λ, which isn't calculated. Correlations that make electrons heavier are left out.", "These are the figures of the magnetic order that is given, and can change much with that order.", "The remaining notes are on the crystal's structure and ground state.", "r²SCAN puts the magnetic metals Cr, Fe and Co too low in energy beside many of their compounds, so one that has been made can seem unstable, most of all where that element is among its competing phases.", "r²SCAN can give a metal moments that are too large, or that the real one lacks, and can choose the wrong order.", "r²SCAN's large moments on Mn made several metals' volumes over 5% too large in our tests."], "values": {"plasma_frequency_eV": 2.52, "rms_fermi_velocity_1e5_m_per_s": 2.53, "resistivity_times_mean_free_path_1e-16_ohm_m2": 22.0, "lowest_plasma_frequency_eV": 2.35, "highest_plasma_frequency_eV": 2.7, "resistivity_times_mean_free_path_along_best_axis_1e-16_ohm_m2": 19.9, "resistivity_times_mean_free_path_along_worst_axis_1e-16_ohm_m2": 24.0, "spin_polarisation_of_current_percent": 31}, "structure": {"cell": {"a": 12.17, "b": 4.795, "c": 8.518, "beta": 134.39}, "sites": [["Zr", "2a", 0, 0, 0], ["Mn", "2a", 0.0159, 0, 0.3801], ["Mn", "2a", 0.0172, 0, 0.6688], ["Mn", "2a", 0.366, 0, 0.3833], ["Mn", "2a", 0.5151, 0, 0.2359], ["Mn", "2a", 0.5159, 0, 0.8232], ["Mn", "2a", 0.6505, 0, 0.6677], ["Fe", "2a", 0.2978, 0, 0.8148], ["Fe", "2a", 0.7273, 0, 0.2433], ["Fe", "4b", 0.2617, 0.2503, 0.0249], ["Fe", "4b", 0.2654, 0.2553, 0.5313]], "relaxed_in": "r²SCAN", "starting_structure": "a calculated one from the Alexandria database"}, "ground_state": {"method": "r²SCAN", "program": "dft", "energy_above_hull_meV_per_atom": 71, "magnetic_order": "ferrimagnetic"}, "notes_on_the_results": {"notes": ["The plasma frequency is 2.70 eV along b, 2.51 at 18° from a and 2.35 at 18° from the normal to the ab plane, with a root mean square of 2.52.", "The resistivity times λ is 19.9 × 10⁻¹⁶ Ω m² along b, 22.4 at 3° from [10−1] and 24.0 at 21° from the normal to the ab plane, with a harmonic mean of 22.0.", "The mean plasma frequency is 2.04 eV for the majority spin and 1.48 eV for the minority spin, which add in squares. In these sums the two spins have 0.23 and 0.29 states per eV and atom, with root-mean-square velocities of 3.08 and 1.99 × 10⁵ m/s. With one relaxation time, the current's spin polarisation is 31%, in favour of the majority spin.", "The remaining notes are on the crystal's structure and ground state.", "The crystal's relaxation began in space group Immm with 13 atoms in the primitive cell, and didn't keep that symmetry."]}, "run_times": {"this_property": ["r²SCAN single point with band energies, 15 runs (13 atoms, 540 k-points, spin-polarised): from 72 s (bands at 305 k-points) to 4.9 min (bands at 351 k-points) on 16 vCPUs, summing to 32 min.", "BoltzTraP2, band interpolation and Boltzmann transport, 4 runs (13 atoms, 15 bands): from 5 s (137 irreducible k-points) to 29 s (2,461 irreducible k-points) on 4 vCPUs (Intel Xeon), summing to 48 s.", "Together these used 8.5 vCPU-hours."]}}